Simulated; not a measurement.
{"series": "F as an interstitial at the interfaces of NiSi (MnP type)", "what_changes": "the other material or the faces that meet", "about": "These values are gathered from the members' own records, and the series may have further members that aren't given here. A pair of members is compared in the methods that have both. The methods disagree on it if two put it in opposite orders, each by more than any stated margin, and it's otherwise too close to tell if one is within that margin. Signs are counted likewise. A percentage is null where the mean size is within the margin. Agreement between methods doesn't show that they're right.", "quantities": [{"quantity": "segregation energy, in eV: the guest's lowest form at the interface less its lowest in the bulk, so negative where it's bound", "methods_and_checks": [{"for": ["coincidence interface of Pnma NiSi(010) with two sheets of graphene"], "about": "r²SCAN+rVV10 relaxations, from a learned potential's search, with the other methods as single points on those structures, scaled to their own lattices. They're at 0 K, with one guest in a small periodic cell. A guest is kept to its named sort of site, in the bulk too, though it may prefer another. In our tests on 6 cases at interfaces, twice the area moved the lowest segregation energy by 0.04 eV on average (8% of the mean size, and at most 0.11 eV), and the change in the work of separation by 0.07 eV on average (8% of the mean size, and at most 0.18 eV). Harder searches on other potentials found a form over 0.05 eV lower, in the bulk or at the interface, in none of 20 random cases, and on the faces in 4 of 20. None of those tests had a compound wire or SiO2. An added guest in a conducting compound has many forms. Too few measurements could be compared to pass or fail our segregation energies at interfaces. Against the only one, a loosely measured enthalpy at Al's interface with Al₂O₃, r²SCAN bound the guest too weakly, by 57% of the measured size."}, {"for": ["coincidence interface of Pnma NiSi(010) with Ta-terminated WC-type TaN(0001)"], "about": "r²SCAN relaxations, from a learned potential's search, with the other methods as single points on those structures, scaled to their own lattices. They're at 0 K, with one guest in a small periodic cell. A guest is kept to its named sort of site, in the bulk too, though it may prefer another. In our tests on 6 cases at interfaces, twice the area moved the lowest segregation energy by 0.04 eV on average (8% of the mean size, and at most 0.11 eV), and the change in the work of separation by 0.07 eV on average (8% of the mean size, and at most 0.18 eV). Harder searches on other potentials found a form over 0.05 eV lower, in the bulk or at the interface, in none of 20 random cases, and on the faces in 4 of 20. None of those tests had a compound wire or SiO2. An added guest in a conducting compound has many forms. Too few measurements could be compared to pass or fail our segregation energies at interfaces. Against the only one, a loosely measured enthalpy at Al's interface with Al₂O₃, r²SCAN bound the guest too weakly, by 57% of the measured size."}], "members": [{"member": "coincidence interface of Pnma NiSi(010) with two sheets of graphene", "note": "In RPBE+D4, in the perfect crystal, the program questioned a state or an energy (dispersion_reference_change).", "r²SCAN+rVV10": -4.91, "rev-vdW-DF2": -4.56, "RPBE+D4": -5.25}, {"member": "coincidence interface of Pnma NiSi(010) with Ta-terminated WC-type TaN(0001)", "r²SCAN": -2.51, "PBEsol": -2.45, "RPBE": -2.21}]}, {"quantity": "change in the ideal work of separation, in eV for each guest, when the interface is parted into two free faces, with the guest on the face of the wire", "methods_and_checks": [{"for": ["coincidence interface of Pnma NiSi(010) with two sheets of graphene"], "about": "r²SCAN+rVV10 relaxations, from a learned potential's search, with the other methods as single points on those structures, scaled to their own lattices. They're at 0 K, with one guest in a small periodic cell. A guest is kept to its named sort of site, in the bulk too, though it may prefer another. In our tests on 6 cases at interfaces, twice the area moved the lowest segregation energy by 0.04 eV on average (8% of the mean size, and at most 0.11 eV), and the change in the work of separation by 0.07 eV on average (8% of the mean size, and at most 0.18 eV). Harder searches on other potentials found a form over 0.05 eV lower, in the bulk or at the interface, in none of 20 random cases, and on the faces in 4 of 20. None of those tests had a compound wire or SiO2. An added guest in a conducting compound has many forms. This sort missed its lab check, of the sign of a guest's effect on adhesion. With the guest in the lowest form that counted on either face, r²SCAN (in some cases r²SCAN+rVV10) had the right sign in 12 of 13 cases where it lowers a measured adhesion, and in 6 of 11 where it raises one (3 of 11 before we found values on oxides' faces unsound, and stopped counting them). With the guest kept on the wire's face those were 9 of 13 and 9 of 11. Most of the measurements are loose, and a bare face can be far more reactive than a real one."}, {"for": ["coincidence interface of Pnma NiSi(010) with Ta-terminated WC-type TaN(0001)"], "about": "r²SCAN relaxations, from a learned potential's search, with the other methods as single points on those structures, scaled to their own lattices. They're at 0 K, with one guest in a small periodic cell. A guest is kept to its named sort of site, in the bulk too, though it may prefer another. In our tests on 6 cases at interfaces, twice the area moved the lowest segregation energy by 0.04 eV on average (8% of the mean size, and at most 0.11 eV), and the change in the work of separation by 0.07 eV on average (8% of the mean size, and at most 0.18 eV). Harder searches on other potentials found a form over 0.05 eV lower, in the bulk or at the interface, in none of 20 random cases, and on the faces in 4 of 20. None of those tests had a compound wire or SiO2. An added guest in a conducting compound has many forms. This sort missed its lab check, of the sign of a guest's effect on adhesion. With the guest in the lowest form that counted on either face, r²SCAN (in some cases r²SCAN+rVV10) had the right sign in 12 of 13 cases where it lowers a measured adhesion, and in 6 of 11 where it raises one (3 of 11 before we found values on oxides' faces unsound, and stopped counting them). With the guest kept on the wire's face those were 9 of 13 and 9 of 11. Most of the measurements are loose, and a bare face can be far more reactive than a real one."}], "members": [{"member": "coincidence interface of Pnma NiSi(010) with two sheets of graphene", "note": "In RPBE+D4, in the perfect crystal, the program questioned a state or an energy (dispersion_reference_change).", "r²SCAN+rVV10": -0.26, "rev-vdW-DF2": -0.26, "RPBE+D4": -0.38}, {"member": "coincidence interface of Pnma NiSi(010) with Ta-terminated WC-type TaN(0001)", "note": "In r²SCAN, on the faces, the cell without the guest is magnetic, which may be an artefact. The clean NiSi parts more easily within itself, so this isn't where the joint would break, and its own atoms may also gain by staying on the other face.", "r²SCAN": -2.4, "PBEsol": -2.52, "RPBE": -2.58}]}, {"quantity": "change in the ideal work of separation, in eV for each guest, when the interface is parted into two free faces, with the guest on the face of the other material", "methods_and_checks": [{"for": ["coincidence interface of Pnma NiSi(010) with two sheets of graphene"], "about": "r²SCAN+rVV10 relaxations, from a learned potential's search, with the other methods as single points on those structures, scaled to their own lattices. They're at 0 K, with one guest in a small periodic cell. A guest is kept to its named sort of site, in the bulk too, though it may prefer another. In our tests on 6 cases at interfaces, twice the area moved the lowest segregation energy by 0.04 eV on average (8% of the mean size, and at most 0.11 eV), and the change in the work of separation by 0.07 eV on average (8% of the mean size, and at most 0.18 eV). Harder searches on other potentials found a form over 0.05 eV lower, in the bulk or at the interface, in none of 20 random cases, and on the faces in 4 of 20. None of those tests had a compound wire or SiO2. An added guest in a conducting compound has many forms. This sort missed its lab check, of the sign of a guest's effect on adhesion. With the guest in the lowest form that counted on either face, r²SCAN (in some cases r²SCAN+rVV10) had the right sign in 12 of 13 cases where it lowers a measured adhesion, and in 6 of 11 where it raises one (3 of 11 before we found values on oxides' faces unsound, and stopped counting them). With the guest kept on the wire's face those were 9 of 13 and 9 of 11. Most of the measurements are loose, and a bare face can be far more reactive than a real one."}, {"for": ["coincidence interface of Pnma NiSi(010) with Ta-terminated WC-type TaN(0001)"], "about": "r²SCAN relaxations, from a learned potential's search, with the other methods as single points on those structures, scaled to their own lattices. They're at 0 K, with one guest in a small periodic cell. A guest is kept to its named sort of site, in the bulk too, though it may prefer another. In our tests on 6 cases at interfaces, twice the area moved the lowest segregation energy by 0.04 eV on average (8% of the mean size, and at most 0.11 eV), and the change in the work of separation by 0.07 eV on average (8% of the mean size, and at most 0.18 eV). Harder searches on other potentials found a form over 0.05 eV lower, in the bulk or at the interface, in none of 20 random cases, and on the faces in 4 of 20. None of those tests had a compound wire or SiO2. An added guest in a conducting compound has many forms. This sort missed its lab check, of the sign of a guest's effect on adhesion. With the guest in the lowest form that counted on either face, r²SCAN (in some cases r²SCAN+rVV10) had the right sign in 12 of 13 cases where it lowers a measured adhesion, and in 6 of 11 where it raises one (3 of 11 before we found values on oxides' faces unsound, and stopped counting them). With the guest kept on the wire's face those were 9 of 13 and 9 of 11. Most of the measurements are loose, and a bare face can be far more reactive than a real one."}], "members": [{"member": "coincidence interface of Pnma NiSi(010) with two sheets of graphene", "note": "In RPBE+D4, in the perfect crystal, the program questioned a state or an energy (dispersion_reference_change).", "r²SCAN+rVV10": 3.68, "rev-vdW-DF2": 3.35, "RPBE+D4": 3.33}, {"member": "coincidence interface of Pnma NiSi(010) with Ta-terminated WC-type TaN(0001)", "note": "In r²SCAN, on the faces, the cell without the guest is magnetic, which may be an artefact. The clean NiSi parts more easily within itself, so this isn't where the joint would break, and its own atoms may also gain by staying on the other face.", "r²SCAN": -3.21, "PBEsol": -3.25, "RPBE": -3.16}]}]}